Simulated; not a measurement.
{"formula": "BaBPO5", "space_group": "P3_221", "property": "point defect", "of": {"defect": "interstitial H"}, "method": {"name": "DD-RSH-CAM supercell at one k-point, with the atoms held where r²SCAN left them after a search in PBEsol, and corrected for its size", "program": "VASP 6.6.1, with our DFT code for the band gap and the permittivities, and pydefect 0.10.1 for the correction", "known_error": "Hydrogen's levels were 0.13 eV from measured ones on average in eight semiconductors, though in wide gaps it came out deep where a shallow state is also seen."}, "notes": ["Charges from +1 to −1 were calculated, in a supercell of 72 atoms whose images lie 10.0 Å apart. There, at one mean-value k-point, away from Γ, VASP relaxed eleven defect structures with PBEsol, and then, with r²SCAN, the best at each charge that the defect held. A relaxation stops, often at its first step in the second functional, once it is predicted to gain under 4 meV more in the first or 8 meV in the second, and that gain is counted. One that runs out of steps may have up to 50 meV left. The size correction (after Kumagai and Oba) uses a static permittivity of 7.8.", "Only its likeliest places were calculated, so a lower one may have been missed. Only the nearest neighbours are listed, so longer bonds may be left out.", "In our tests on nine oxides of Zn, Cd or main-group metals, DD-RSH-CAM's gap was always wider than the measured one, by 0.7 eV on average. So this gap may be too wide, and levels may lie nearer one edge or both than is given.", "The remaining notes are on the crystal's structure and ground state.", "The gap in r²SCAN is typically 20 to 30% too narrow, by our tests."], "structure": {"cell": {"a": 7.136, "c": 6.996}, "sites": [["Ba", "3a", 0.3939, 0, "2/3"], ["B", "3a", 0.9069, 0, "2/3"], ["P", "3b", 0.3891, 0, "1/6"], ["O", "3b", 0.9596, 0, "1/6"], ["O", "6c", 0.1391, 0.3216, 0.9633], ["O", "6c", 0.1433, 0.5702, 0.7006]], "relaxed_in": "r²SCAN", "starting_structure": "a measured one from the Crystallography Open Database"}, "values": {"host_band_gap_eV": 9.98, "stable_charges": [1, -1], "transition_levels": [{"charges": "+1/-1", "above_valence_band_eV": 5.95, "below_conduction_band_eV": 4.03}]}, "ground_state": {"method": "r²SCAN", "program": "our DFT code", "energy_above_hull_meV_per_atom": 0, "magnetic_order": "none"}, "notes_on_the_results": {"notes": ["VASP then ran DD-RSH-CAM on three of the defect's structures and on the perfect cell, with the atoms held. Those are the states that were stable in r²SCAN or might become so, and the hybrid hasn't tested any other charge. The valence-band top is the perfect cell's highest level, moved by r²SCAN's step from its k-point to the true top, and the gap of 10.0 eV is DD-RSH-CAM's by our DFT code. DD-RSH-CAM's share of exact exchange falls from 100% at short range to 36% at long range, which is the inverse of the crystal's electronic permittivity, and is half way between at 0.3 Å.", "As the Fermi level rises through the gap, the defect's charge goes from +1 to −1. (+1/−1) lies 5.95 eV above the valence-band top and 4.03 eV below the conduction-band bottom. It takes more than one electron at once (negative U), and there the charge 0 lies 2.04 eV higher.", "Counting from the valence-band top, the study from r²SCAN's energies, in HSE06's gap of 7.5 eV, has (+1/−1) at 4.03 eV. That puts (+1/−1) 3.50 eV below HSE06's conduction-band bottom.", "At a charge of +1, it has 2 O at 1.17 to 1.25 Å. At a charge of −1, it has 1 B at 1.22 Å, and one B atom has moved 1.0 Å towards it."]}, "run_times": {"this_property": ["Our DFT code, r²SCAN DFPT permittivity and Born charges with their ground state (24 atoms, 48 k-points, further k-points of its own for the field's response): 18 s on 16 vCPUs (AMD EPYC).", "Our DFT code, RPA@r²SCAN dielectric matrix at one q-point with its ground state (24 atoms, 9 k-points, 1,287 empty bands, 150 eV screening cutoff): 1.8 min on 16 vCPUs (Intel Xeon).", "Our DFT code, DD-RSH-CAM single point (24 atoms, 18 k-points): 38 s on 16 vCPUs (Intel Xeon 6975P-C).", "Our DFT code, r²SCAN single point (24 atoms, 48 k-points): 18 s on 4 vCPUs (Intel Xeon Platinum 8375C).", "Our DFT code, HSE06 single point (24 atoms, 18 k-points): 37 s on 16 vCPUs (AMD EPYC).", "Our DFT code, r²SCAN single point with band energies (24 atoms, 80 k-points, bands at 4 k-points): 21 s on 4 vCPUs (Intel Xeon 6975P-C).", "Our DFT code, r²SCAN DFPT Γ-point phonons, permittivity and Born charges with their ground state (24 atoms, 48 k-points, further k-points of its own for the field's response): 55 s on 16 vCPUs (AMD EPYC).", "pydefect, finite-size charge corrections, 13 runs: 2 to 3 s each on 4 vCPUs, summing to 31 s.", "Its runs, timed or not, include those on the perfect crystal, and the semilocal search for the defect's structures."]}}